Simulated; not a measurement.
{"formula": "Ba2RhIrGa6", "space_group": "C2/m", "property": "plasma frequency and Fermi velocity", "method": {"name": "r²SCAN", "program": "The DFT code and BoltzTraP2 26.3.1", "known_error": "In our tests on 28 metals, its plasma frequencies missed the measured ones by 13% in the median and were mostly too high, most of all in the magnets Fe and FeSn, at 1.7 and 2.6 times the measured."}, "notes": ["BoltzTraP2 interpolated the bands from 757 irreducible k-points. The sums over the Fermi surface are at 300 K, without spin–orbit coupling. The plasma frequency is Drude's, unscreened. All electrons are taken to have one mean free path λ, which isn't calculated. Correlations that make electrons heavier are left out."], "values": {"plasma_frequency_eV": 1.88, "rms_fermi_velocity_1e5_m_per_s": 3.23, "resistivity_times_mean_free_path_1e-16_ohm_m2": 47.4, "lowest_plasma_frequency_eV": 1.81, "highest_plasma_frequency_eV": 1.99, "resistivity_times_mean_free_path_along_best_axis_1e-16_ohm_m2": 46.4, "resistivity_times_mean_free_path_along_worst_axis_1e-16_ohm_m2": 49.5}, "structure": {"cell": {"a": 12.12, "b": 6.282, "c": 7.273, "beta": 126.91}, "sites": [["Ba", "4i", 0.2509, 0, 0.8456], ["Rh", "2a", 0, 0, 0], ["Ir", "2d", 0, 0.5, 0.5], ["Ga", "4i", 0.2494, 0, 0.3308], ["Ga", "8j", 0.053, 0.2472, 0.3034]], "relaxed_in": "r²SCAN", "starting_structure": "a calculated one from the Alexandria database"}, "ground_state": {"method": "r²SCAN", "program": "dft", "energy_above_hull_meV_per_atom": 15, "magnetic_order": "none"}, "notes_on_the_results": {"notes": ["The plasma frequency is 1.99 eV at 15° from the normal to the ab plane, 1.83 at 15° from a and 1.81 along b, with a root mean square of 1.88. On their own k-mesh, these sums have 0.29 states per eV and atom at the Fermi level.", "The resistivity times λ is 46.4 × 10⁻¹⁶ Ω m² at 3° from c, 46.5 along b and 49.5 at 3° from the normal to the bc plane, with a harmonic mean of 47.4."]}, "run_times": {"this_property": ["r²SCAN single point with band energies, 5 runs (10 atoms, 192 k-points): from 11 s (bands at 112 k-points) to 36 s (bands at 757 k-points) on 16 vCPUs (AMD EPYC), summing to 1.9 min.", "BoltzTraP2, band interpolation and Boltzmann transport, 3 runs (10 atoms, 4 bands): from 2 s (112 irreducible k-points) to 4 s (757 irreducible k-points) on 4 vCPUs (AMD EPYC), summing to 9 s.", "Together these used 32 vCPU-minutes."]}}